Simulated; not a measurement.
{"formula": "Ag2P3", "space_group": "C2/m", "property": "band gap", "method": {"name": "HSE06, without phonons or spin–orbit coupling, but for the values that name the coupling", "program": "our DFT code", "known_error": "In our tests on 80 compounds of Cu or Ag, HSE06 missed the measured gap by 0.35 eV on average, and was usually too narrow."}, "notes": ["HSE06's band edges were sought on its k-mesh, at points where the ground state's bands lie at or near their edges, and where its own levels pointed to a narrower gap. So a place that symmetry doesn't fix is usually taken from those bands, and is only rough.", "Coordinates of k are in the reciprocal axes of the conventional cell."], "structure": {"cell": {"a": 5.984, "b": 14.839, "c": 4.681, "beta": 109.64}, "sites": [["Ag", "4e", 0.25, 0.25, 0], ["Ag", "4h", 0, 0.1007, 0.5], ["P", "4i", 0.32, 0, 0.0256], ["P", "8j", 0.1698, 0.3814, 0.6846]], "relaxed_in": "r²SCAN", "starting_structure": "a calculated one, made by putting other elements into a structure from the Materials Project or the Crystallography Open Database and relaxing it with the learned potential PET-OMat"}, "values": {"band_gap_eV": 1.02, "gap_type": "indirect", "valence_top_at": "Γ", "conduction_bottom_at": "zone-boundary point k = (0, 0, 0.5)", "least_direct_gap_eV": 1.55, "least_direct_gap_at": "near k = (0.19, 0, −0.35)", "band_gap_with_spin_orbit_eV": 1.01}, "ground_state": {"method": "r²SCAN", "program": "our DFT code", "energy_above_hull_meV_per_atom": 14, "band_gap_eV": 0.61, "magnetic_order": "none"}, "repeats": [{"of": "relaxation and ground state", "report": ["VASP relaxed Ag₂P₃ again in r²SCAN, from our DFT code's structure but with its own starting spins, with VASP's own PAW files and energies of the elements. Our DFT code's values are in brackets.", "It has space group C2/m, with a = 5.981 Å (5.984 Å), b = 14.832 Å (14.839 Å), c = 4.678 Å (4.681 Å), β = 109.54° (109.64°), and no atom shifted by more than 0.003 Å within the cell.", "Formation energy: −0.030 eV per atom (−0.031).", "Volume: 19.55 Å³ per atom (19.57).", "Gap in HSE06: 1.02 eV (1.02).", "Gap in r²SCAN: 0.61 eV (0.61).", "For the gap, VASP ran HSE06 on a coarse k-mesh. Its gap is corrected by the change in our DFT code's from that mesh to the ground state's, which is under 0.01 eV."], "run_times": {"this_calculation": ["The learned potential PET-OMat, finite-difference Hessian to precondition DFT's relaxation (10 atoms): 15 s on 4 vCPUs (AMD EPYC).", "Our DFT code, HSE06 single point with band energies (10 atoms, 15 k-points, bands at 3 k-points): 12 s on 16 vCPUs (AMD EPYC)."]}}, {"of": "a study of the band edges with spin–orbit coupling", "report": ["VASP calculated the crystal again in r²SCAN with spin–orbit coupling, self-consistently and with no atom moved. VASP's levels were taken at the k-points of our DFT code's edges. The bands without the coupling are our DFT code's.", "Band gap with the coupling: 0.61 eV, indirect, from Γ to the zone-boundary point k = (0, 0, 0.5). Here k is in the reciprocal axes of the conventional cell.", "Without the coupling, neither edge is a threefold level that lies clear of the other bands, so no split-off energy is given.", "The crystal has an inversion, which with time reversal keeps every level twofold, so no band's spins are split."]}], "notes_on_the_results": {"notes": ["The gap with spin–orbit coupling is HSE06's, less the 0.01 eV that the coupling takes from the gap in r²SCAN on this structure."]}, "run_times": {"this_property": ["Our DFT code, HSE06 single point with band energies (10 atoms, 81 k-points, bands at 9 k-points): 22 s on 16 vCPUs (AMD EPYC).", "Our DFT code, r²SCAN+SOC single point with band energies (10 atoms, 81 k-points, with a search for the band edges over many further k-points): 11 s on 16 vCPUs (AMD EPYC).", "Together these used 8.8 vCPU-minutes.", "Of these, the runs added for a study of the band edges with spin–orbit coupling (methods run: r²SCAN+SOC) used 2.9 vCPU-minutes.", "A calculation may also rest on runs that weren't added for it."]}}